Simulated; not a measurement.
{"formula": "Rh2PdSn", "space_group": "P4/mmm", "property": "optical response and colour of a metal", "method": {"name": "r²SCAN", "program": "dft", "known_error": "In our tests on 21 metals, its reflectance near 633 nm missed the measured one by 4 percentage points in the median, but by 19 to 28 in copper, TiN and AuAl₂, and in an earlier test by 38 in VN."}, "notes": ["The spectrum is that of independent particles, without local fields or spin–orbit coupling. The free electrons' damping isn't calculated, but taken as 0.1 eV. The transitions between bands are smeared by 0.1 eV, and their lifetimes, which would smooth peaks and dips, are left out.", "A reflectance is a flat surface's at normal incidence, and the colour is that of its mirror reflection in daylight. They and ε are means over polarisations. The film is free-standing and has that mean ε, and the sunlight is AM1.5G. The sphere is far smaller than the wavelength, and a value for a range is a mean over photon energy.", "The lowest plasmon is taken as the first energy at which ε₁ rises through zero with an ε₂ under 2, or under 5 if that zero is sharp. The strongest peak of energy loss can lie far higher. Over 8 eV ε₁ often grazes zero, so the plasmon can be many eV wide, and another zero could have counted. Its energy hasn't been tested against measurement."], "structure": {"cell": {"a": 4.039, "c": 3.773}, "sites": [["Rh", "2e", 0, 0.5, 0.5], ["Pd", "1a", 0, 0, 0], ["Sn", "1c", 0.5, 0.5, 0]], "relaxed_in": "r²SCAN", "starting_structure": "a calculated one from the Alexandria database"}, "values": {"unscreened_plasma_energy_of_free_electrons_eV": 4.99, "least_unscreened_plasma_energy_over_polarisations_eV": 4.65, "polarisation_of_plasmon_and_onset": "along c", "lowest_plasmon_eV": 18.71, "interband_onset_eV": null, "reflectance_percent": {"450 nm": 55, "550 nm": 61, "633 nm": 64, "650 nm": 64}, "permittivity_at_633_nm": {"ε1": -7.0, "ε2": 28}, "interband_ε2": {"0.5 eV": 26, "0.75 eV": 36, "1 eV": 42, "1.25 eV": 37, "1.5 eV": 35, "2 eV": 27, "3 eV": 17, "5 eV": 8.3}, "plasmonic_quality_−ε1/ε2_at_633_nm": 0.25, "colour_CIELAB": {"L*": 82, "a*": 1, "b*": 5, "C*": 5}, "sunlight_absorbed_by_an_opaque_piece_percent": 37, "daylight_through_a_10_nm_film_percent": 19, "width_of_hyperbolic_range_eV": 0.0, "absorption_of_a_small_sphere_in_water_um2_per_um3": {"400 to 700 nm": 13, "700 to 1350 nm": 3.9}, "mean_interband_ε2_from_800_to_2500_nm": 36}, "ground_state": {"method": "r²SCAN", "program": "dft", "energy_above_hull_meV_per_atom": 78, "magnetic_order": "none"}, "notes_on_the_results": {"notes": ["The free electrons' plasma energy is 4.99 eV (4.7 across c and 5.6 along c). The plasmon is given for light polarised along c, where the crystal conducts best. That polarisation's ε₁ first rises through zero at 0.85 eV, but with an ε₂ of 41 that is too damped to count as a plasmon. The lowest zero that is sharp, or has little loss, is the plasmon at 18.71 eV.", "Up to 8 eV, the mean ε₂ of the transitions between bands has local peaks of 42 at 1.0 eV and 9.4 at 5.1 eV. For light polarised along c, the ε₂ of the transitions between bands is already over 1 at 0.3 eV, the lowest energy that is looked at, so no onset is given. A clear window, in which it stays under 1 just above the plasmon, is looked for only where the plasmon lies under 5 eV.", "At 633 nm, depending on the polarisation, it reflects 61% across c and 69% along c, a contrast of 8 points.", "Between 0.5 and 5 eV, a small sphere of it in water absorbs with its most prominent peak at 4.72 eV, where its cross-section for each volume is 66 μm² per μm³ and ε is −1.9 + 6.7i for the polarisation that absorbs most. The sphere's plasmon needs ε₁ near −3.5 and a small ε₂.", "From 1.00 eV to 1.47 eV, ε₁ is negative for one polarisation and positive for another, and that is the widest of several such stretches. But to count as hyperbolic it has to be larger in size than ε₂ in both, and no such range is 0.05 eV wide. Within that stretch it comes nearest at 1.20 eV, where ε is 5.3 + 37i across c and −9.0 + 41i along c."]}, "run_times": {"this_property": ["r²SCAN single point with independent-particle optics (4 atoms, 972 k-points, 69 bands, k·p interpolation between the k-points): 65 s on 4 vCPUs (Intel Xeon)."]}}